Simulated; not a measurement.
{"material": "amorphous B₅₂N₂₁H₁₇Si₁₀ at 1.729 g/cm³", "nominal_atomic_percent": {"B": 52.0, "H": 17.0, "N": 21.0, "Si": 10.0}, "how_its_cells_were_made": "Learned potentials (NEPs) cooled 6 melts of about 114 atoms (starting temperature 2800 to 3200 K) at 24 to 110 K/ps, at the stated density. Of several coolings of each, the amorphous one of lowest energy was annealed by the learned potential PET-MAD. The amorphous ones were 6 from NEP89. VASP, in r²SCAN+rVV10 without spin, then relaxed each glass's atoms at 0 K. Springs hindered gas molecules from forming while it was hot. The density is an input. So fast a quench leaves far more dangling bonds than a real film has, and the composition may really crystallise or unmix.", "cell": "Number 3 of 6. One cell's values scatter about the glass's.", "atoms_in_the_cell": {"B": 59, "H": 19, "N": 24, "Si": 11}, "structure": {"method": "A learned potential's quench, last relaxed in r²SCAN+rVV10 by our DFT code.", "cubic_cell_side_angstrom": 10.774, "positions_angstrom": {"B": [[9.5, 8.38, 5.22], [8.86, 5.34, 3.25], [6.4, 6.56, 5.61], [1.82, 6.7, 0.33], [4.69, 2.96, 3.88], [6.34, 4.88, 1.8], [7.15, 10.61, 8.28], [7.64, 1.56, 8.07], [9.22, 7.83, 8.22], [9.74, 8.91, 6.87], [1.93, 9.41, 3.4], [2.48, 8.91, 1.05], [2.15, 10.25, 8.59], [2.88, 2.8, 5.57], [7.48, 1.0, 9.74], [5.68, 1.24, 9.91], [5.83, 5.84, 3.22], [2.13, 7.03, 2.69], [8.86, 1.39, 5.55], [5.9, 4.1, 3.4], [6.32, 10.46, 9.79], [3.0, 5.39, 8.86], [8.76, 3.72, 2.85], [8.2, 4.77, 1.59], [8.29, 2.86, 5.16], [7.67, 8.02, 8.89], [1.99, 4.61, 1.97], [0.67, 9.27, 7.18], [1.14, 0.81, 4.11], [8.01, 7.44, 5.35], [7.67, 2.02, 6.49], [6.36, 5.0, 4.81], [7.76, 4.16, 4.23], [6.37, 2.64, 7.45], [3.78, 9.93, 8.26], [10.67, 0.86, 0.83], [9.39, 7.16, 6.46], [2.27, 7.66, 5.08], [5.13, 1.77, 8.24], [2.58, 2.32, 0.6], [1.52, 9.85, 5.83], [7.74, 8.35, 1.4], [1.76, 3.01, 4.17], [5.27, 10.76, 8.47], [6.64, 2.51, 9.18], [1.15, 5.31, 9.51], [1.86, 6.06, 6.73], [8.05, 9.22, 7.75], [7.49, 6.12, 4.26], [8.87, 1.03, 10.72], [1.9, 5.28, 4.39], [3.34, 1.83, 1.99], [1.8, 4.16, 6.96], [2.44, 4.38, 10.32], [6.28, 0.85, 7.08], [7.09, 0.55, 5.47], [3.88, 7.52, 10.04], [1.33, 0.25, 1.6], [2.42, 0.18, 10.13]], "H": [[9.38, 0.87, 3.05], [5.38, 7.18, 5.5], [4.91, 6.58, 3.25], [1.06, 1.1, 6.16], [5.58, 4.93, 0.87], [9.91, 5.83, 3.53], [10.11, 6.21, 6.38], [6.55, 0.76, 4.42], [10.22, 8.35, 4.27], [5.07, 7.94, 10.32], [10.07, 2.96, 0.22], [7.54, 9.21, 2.23], [0.48, 4.3, 9.59], [6.78, 3.55, 9.76], [1.43, 0.38, 8.2], [5.08, 1.53, 0.12], [8.75, 4.91, 0.54], [9.83, 0.79, 5.86], [4.56, 4.9, 7.11]], "N": [[4.07, 2.05, 3.0], [3.45, 4.07, 9.37], [2.07, 9.03, 4.77], [3.61, 6.73, 8.87], [1.36, 0.43, 5.46], [1.92, 4.26, 3.39], [2.21, 10.28, 0.66], [1.75, 5.29, 7.99], [1.42, 10.69, 3.01], [4.27, 3.03, 5.27], [2.47, 7.29, 6.47], [2.14, 6.65, 4.07], [2.18, 8.45, 2.37], [0.66, 2.15, 3.85], [0.73, 6.57, 10.17], [2.62, 1.64, 10.08], [2.85, 7.83, 0.15], [9.92, 1.97, 0.32], [2.42, 2.9, 7.04], [9.61, 10.61, 0.49], [1.95, 6.04, 1.64], [2.22, 3.71, 0.81], [1.3, 8.8, 8.45], [1.59, 5.01, 5.79]], "Si": [[0.02, 7.94, 9.46], [7.5, 6.56, 2.21], [9.45, 8.94, 0.45], [7.08, 2.94, 2.02], [6.72, 8.68, 10.48], [2.96, 8.09, 7.94], [7.42, 7.1, 7.26], [5.36, 3.97, 6.29], [9.74, 2.21, 3.57], [3.32, 2.52, 8.6], [8.01, 9.54, 5.71]]}}, "density": {"method": "It's an input.", "g_per_cm3": 1.73}, "pressure": {"method": "The static pressure at that density, in r²SCAN+rVV10 by our DFT code.", "known_error": "It was within 1.5 GPa of VASP's in 19 films. It depends on the quench, and isn't a prediction of a deposited film's stress.", "gpa": -1.0}, "thermal_conductivity": {"method": "Calculated by the harmonic theory of Allen and Feldman, in r²SCAN+rVV10 without spin, by our plane-wave PAW DFT code. That relaxed the cell's atoms again at its volume, to 0.003 eV/Å, and found its force constants by perturbation theory, at 500 eV and the k-point (¼, ¼, ¼). They were interpolated to 4×4×4 wavevectors, with the long-ranged forces of the Born charges. A mode's diffusivity sums its couplings to the others by the heat flux, and we gave that sum's delta function a Gaussian's standard deviation of 2 meV, which is four spacings of the lower half of the modes. The modes have Bose–Einstein statistics, and the structure is frozen at every temperature. Anharmonicity, the long free paths of sound waves, any electrons' heat and a film's interfaces are left out.", "known_error": "It failed its check, and can read far too low. For 17 films of silicon nitride, silicon and carbon at room temperature, it gave a median 0.7 of the measured value, and 0.4 to 1.0 for eight in ten. It told them apart no better than one constant does. Hydrogenated silicon came out at a third of the measured value, and a bulk diamond-like carbon at under a tenth. Three carbon films read 0.8 to 1.5 at room temperature, and 0.4 to 0.9 at 100 K.", "cautions": ["Some of these results are doubtful; see the notes after them."], "at_300_k_w_per_m_k": 0.742, "along_x_y_and_z_at_300_k_w_per_m_k": [0.45, 0.832, 0.943], "by_temperature_w_per_m_k": {"100 K": 0.301, "150 K": 0.448, "200 K": 0.569, "250 K": 0.666, "300 K": 0.742, "400 K": 0.849, "500 K": 0.918, "600 K": 0.964}, "notes_on_the_results": {"cautions": ["In this cell, halving or doubling the Gaussian changes the value at 100 K by 11%."]}}, "dielectric_response": {"method": "Perturbation theory in r²SCAN+rVV10 by our DFT code, on a shifted 2×2×2 mesh, with the ions' part from the harmonic modes at Γ. One soft mode can dominate that part in a cell.", "known_error": "These weren't checked against measurements, and defect levels in a quenched cell's gap can inflate them. In 16 cells the electronic constant was a median 7% above that of a method in VASP, and the static one 11%.", "electronic_dielectric_constant": 5.28, "static_dielectric_constant": 7.15, "mean_born_charges_e": {"B": 0.62, "H": -0.23, "N": -2.22, "Si": 1.91}}, "run_times": ["r²SCAN+rVV10 relaxation, perturbation theory with a field and Allen–Feldman sums in our DFT code (113 atoms): 630 s on 16 vCPUs (AMD EPYC)."]}